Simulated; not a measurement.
{"formula": "ScNi5Sb", "space_group": "P4/mmm", "property": "Mössbauer parameters", "of": {"nucleus": "121Sb"}, "method": {"name": "r²SCAN", "program": "dft", "known_error": "In our tests its isomer shifts missed 16 measured ones by 0.5 mm/s on average, and its quadrupole couplings missed 83 measured ones of various elements, three of them Sb's, by 10% in the median."}, "notes": ["The parameters are for atoms at rest. Velocities are for the γ ray of 37.13 keV. The coupling is eQVzz, for the ground level's tabulated quadrupole moment Q of −543 mb (Stone, IAEA, INDC(NDS)-0833, 2021).", "The isomer shift is against InSb, from the density at the nucleus by a straight line that is fitted to the measured shifts of 16 sites. In our tests that line put InSb itself at +0.47 mm/s, and not at zero. How well it ranks similar crystals hasn't been tested.", "Spin–orbit coupling is left out, which can move the gradients at and beside Sb. In our tests it moved some heavy elements' by next to nothing, and Bi's in Bi₂Se₃ by over half."], "values": {"sites": {"Sb": {"isomer_shift_mm_per_s": 2.04, "quadrupole_coupling_mm_per_s": 0.88, "Vzz_1e21_V_per_m2": -2.0, "asymmetry": 0, "Vzz_axis": "along c"}}}, "structure": {"cell": {"a": 3.694, "c": 7.072}, "sites": [["Sc", "1a", 0, 0, 0], ["Ni", "1c", 0.5, 0.5, 0], ["Ni", "4i", 0, 0.5, 0.2571], ["Sb", "1d", 0.5, 0.5, 0.5]], "relaxed_in": "r²SCAN", "starting_structure": "a guess, made by putting other elements into a known structure and scaling its cell"}, "ground_state": {"method": "r²SCAN", "program": "dft", "energy_above_hull_meV_per_atom": 209, "magnetic_order": "none"}, "notes_on_the_results": {"notes": ["By Löwdin's projections, Sb's valence shell holds 1.64 s and 3.72 p electrons, of which the p orbital along the axis of Vzz holds 1.24 electrons, and the two across it 1.24 each on average. These counts move charge from anions to cations, so they compare only between sites with like neighbours, and to about 0.03 electron. In our tests an imbalance of under 0.2 electron followed the gradient poorly. In a few test crystals an s electron was worth about −19 mm/s of shift, and a p electron +1."]}, "run_times": {"this_property": ["r²SCAN single point with electric field gradients (7 atoms, 3,872 k-points): 16 s on 16 vCPUs (AMD EPYC).", "r²SCAN single point with electric field gradients (7 atoms, 1,960 k-points): 27 s on 4 vCPUs (AMD EPYC).", "r²SCAN single point (7 atoms, 968 k-points): 22 s on 4 vCPUs (AMD EPYC).", "Together these used 7.5 vCPU-minutes."]}}